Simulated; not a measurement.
{"formula": "YTe3", "space_group": "Cmcm", "property": "sound speeds, the Debye temperature, and rough estimates of the thermal conductivity", "method": {"name": "Christoffel's equation for sound, starting from the crystal as relaxed in BLYP", "program": "dft", "in_general": "The elastic constants, from strained cells in the ground state's own method, give the speeds and the Debye temperature. Cahill's model gives the conductivity of a glass, and Slack's formula a rough one for the crystal, with no scattering calculated and the anharmonicity guessed from Poisson's ratio. In our test on 51 measured crystals, with r²SCAN's elastic constants, Slack's was typically off by a factor of 2.6, either way. The ground state's own program gives the stresses. Our own scripts fit the elastic constants to them, and apply the published formulas."}, "caution": "Some of these results are doubtful; see the notes after them.", "values": {"longitudinal_sound_speed_of_a_polycrystal_in_km/s": null, "shear_sound_speed_of_a_polycrystal_in_km/s": null, "Debye_mean_of_the_sound_speeds_in_km/s": null, "highest_sound_speed_in_any_direction_in_km/s": null, "lowest_sound_speed_in_any_direction_in_km/s": null, "acoustic_impedance_of_a_polycrystal_in_MRayl": null, "Debye_temperature_from_the_elastic_constants_in_K": null, "least_lattice_thermal_conductivity_at_300_K_by_Cahill's_model_in_W/(m_K)": null, "lattice_thermal_conductivity_at_300_K_by_Slack's_formula_in_W/(m_K)": null}, "structure": {"cell": {"a": 4.444, "b": 39.101, "c": 4.439}, "sites": [["Y", "4c", 0, 0.1965, 0.25], ["Te", "4c", 0, 0.2797, 0.25], ["Te", "4c", 0, 0.6307, 0.25], ["Te", "4c", 0, 0.8699, 0.25]], "relaxed_in": "BLYP", "starting_structure": "a calculated one from the Materials Project"}, "notes_on_the_results": {"notes": ["Sound, from the elastic constants by the DFT code's BLYP: there are no speeds to give.", "Elastic constants in GPa (atoms relaxed under strains of about 2%, x along a and y in the plane of a and b): C₁₁ = 53.8, C₁₂ = 0.0, C₁₃ = 32.1, C₂₂ = 0.0, C₂₃ = 0.1, C₃₃ = 53.8, C₄₄ = 0.0, C₅₅ = 24.5, C₆₆ = 0.0.", "No moduli are given, since the strain ε₆ costs too little to tell whether the crystal is mechanically stable.", "A strain moves atoms by up to 0.15 Å, so a constant may depend on the strain's size."], "on_the_method": {"caveats": ["Its layers, chains or molecules are all but unbound in this functional, so its volume probably depends on where the relaxation stopped."]}}, "run_times": {"this_calculation": ["BLYP relaxation in a fixed cell for the elastic constants, 7 runs (8 atoms, 15×15×15 k-mesh, cell with vacuum): from 1.9 min (4 steps) to 11 min (5 steps) on 16 vCPUs, summing to 56 min.", "BLYP single point for the elastic constants (8 atoms, 15×15×15 k-mesh, cell with vacuum): 45 s on 16 vCPUs (AMD EPYC).", "Together these used 15 vCPU-hours."]}}